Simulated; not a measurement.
{"formula": "Rb2HgGeO4", "space_group": "I-4", "property": "spin–orbit splittings at the band edges", "method": {"name": "r²SCAN with spin–orbit coupling", "program": "dft", "known_error": "In our tests on 11 semiconductors with no atom heavier than tellurium, r²SCAN's split-off energies were typically 5% under the measured ones (in Carrier and Wei, arXiv:cond-mat/0403409), while its gaps are usually too narrow, and its spin splittings have had only one test against measurement (Sakano et al., arXiv:1205.3005)."}, "notes": ["The bands, and so the gap, were made self-consistent with spin–orbit coupling, with no atom moved.", "Coordinates of k are in the reciprocal axes of the conventional cell.", "The remaining notes are on the crystal's structure and ground state.", "The gap in r²SCAN is typically 20 to 30% too narrow, by our tests."], "structure": {"cell": {"a": 6.197, "c": 7.517}, "sites": [["Rb", "2a", 0, 0, 0], ["Rb", "2c", 0, 0.5, 0.25], ["Hg", "2b", 0, 0, 0.5], ["Ge", "2d", 0, 0.5, 0.75], ["O", "8g", 0.1348, 0.3006, 0.6236]], "relaxed_in": "r²SCAN", "starting_structure": "a calculated one from the Alexandria database"}, "values": {"r²SCAN_gap_without_the_coupling_eV": 1.99, "r²SCAN_gap_with_the_coupling_eV": 1.95, "valence_top_at": "near k = (0.77, 0.21, 0.02)", "conduction_bottom_at": "Γ", "valence_spin_splitting_meV": 40, "conduction_spin_splitting_meV": 0, "conduction_spin_splitting_coefficient_α_eV_Å": "under 0.05"}, "ground_state": {"method": "r²SCAN", "program": "dft", "energy_above_hull_meV_per_atom": 24, "magnetic_order": "none"}, "notes_on_the_results": {"notes": ["Without the coupling, neither edge is a threefold level that lies clear of the other bands, so no split-off energy is given.", "Spins at the valence edge: the band's two branches lie 40 meV apart. The edge is a valley away from the k-points at which time reversal makes them meet, so it has no linear coefficient. Of such points the band comes nearest to the edge at Γ, 57 meV lower, near which its branches part by 2αk, with α of 0.09 eV Å across [0 0 1] and next to nothing along it.", "Spins at the conduction edge: the band's two branches lie within 1 meV of each other. Near Γ they have no splitting that is linear in k, or one with a coefficient under 0.05 eV Å. The fit gives about 0.025, which is too small to be resolved here."]}, "run_times": {"this_property": ["r²SCAN+SOC single point with band energies (8 atoms, 4×4×4 k-mesh, with a search for the band edges over many further k-points): 24 s on 16 vCPUs (AMD EPYC)."]}}